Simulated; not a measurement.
{"formula": "MgZr2Zn", "space_group": "Cm", "property": "optical response and colour of a metal", "method": {"name": "r²SCAN", "program": "dft", "known_error": "In our tests on 21 metals, its reflectance near 633 nm missed the measured one by 4 percentage points in the median, but by 19 to 28 in copper, TiN and AuAl₂, and in an earlier test by 38 in VN."}, "notes": ["The spectrum is that of independent particles, without local fields or spin–orbit coupling. The free electrons' damping isn't calculated, but taken as 0.1 eV. The transitions between bands are smeared by 0.1 eV, and their lifetimes, which would smooth peaks and dips, are left out.", "A reflectance is a flat surface's at normal incidence, and the colour is that of its mirror reflection in daylight. They and ε are means over polarisations. The film is free-standing and has that mean ε, and the sunlight is AM1.5G. The sphere is far smaller than the wavelength, and a value for a range is a mean over photon energy.", "The lowest plasmon is taken as the first energy at which ε₁ rises through zero with an ε₂ under 2, or under 5 if that zero is sharp. The strongest peak of energy loss can lie far higher. Over 8 eV ε₁ often grazes zero, so the plasmon can be many eV wide, and another zero could have counted. Its energy hasn't been tested against measurement."], "structure": {"cell": {"a": 10.779, "b": 3.205, "c": 5.116, "beta": 113.93}, "sites": [["Mg", "2a", 0, 0, 0], ["Zr", "2a", 0.2217, 0, 0.6692], ["Zr", "2a", 0.4585, 0, 0.4661], ["Zn", "2a", 0.7201, 0, 0.1567]], "relaxed_in": "r²SCAN", "starting_structure": "a calculated one from the Alexandria database"}, "values": {"unscreened_plasma_energy_of_free_electrons_eV": 3.18, "least_unscreened_plasma_energy_over_polarisations_eV": 2.92, "polarisation_of_plasmon_and_onset": "in the direction in which the crystal conducts best", "lowest_plasmon_eV": 14.37, "interband_onset_eV": null, "reflectance_percent": {"450 nm": 53, "550 nm": 57, "633 nm": 57, "650 nm": 56}, "permittivity_at_633_nm": {"ε1": -0.55, "ε2": 24}, "interband_ε2": {"0.5 eV": 74, "0.75 eV": 47, "1 eV": 40, "1.25 eV": 30, "1.5 eV": 26, "2 eV": 23, "3 eV": 14, "5 eV": 7.5}, "plasmonic_quality_−ε1/ε2_at_633_nm": 0.02, "colour_CIELAB": {"L*": 80, "a*": -1, "b*": 3, "C*": 4}, "sunlight_absorbed_by_an_opaque_piece_percent": 41, "daylight_through_a_10_nm_film_percent": 21, "width_of_hyperbolic_range_eV": 0.0, "absorption_of_a_small_sphere_in_water_um2_per_um3": {"400 to 700 nm": 15, "700 to 1350 nm": 5.1}, "mean_interband_ε2_from_800_to_2500_nm": 40}, "ground_state": {"method": "r²SCAN", "program": "dft", "energy_above_hull_meV_per_atom": 96, "magnetic_order": "none"}, "notes_on_the_results": {"notes": ["The free electrons' plasma energy is 3.18 eV (3.6 at 5° from a, 3.0 along b and 2.9 nearly perpendicular to the ab plane). The plasmon is given for light polarised in the direction in which the crystal conducts best. That polarisation's ε₁ first rises through zero at 0.89 eV, but with an ε₂ of 41 that is too damped to count as a plasmon. The lowest zero that is sharp, or has little loss, is the plasmon at 14.37 eV.", "For light polarised in the direction in which the crystal conducts best, the ε₂ of the transitions between bands is already over 1 at 0.3 eV, the lowest energy that is looked at, so no onset is given. A clear window, in which it stays under 1 just above the plasmon, is looked for only where the plasmon lies under 5 eV.", "At 633 nm, by axis, ε is −3.7 + 23i along b, −2.6 + 29i nearly perpendicular to the bc plane and 4.6 + 20i at 8° from c. Depending on the polarisation, the reflectance runs from 50 to 61%, a contrast of 11 points.", "The absorption of a small sphere of it in water has no strong, clear peak between 0.5 and 5 eV, but rises to 71 μm² per μm³ by 5 eV. The sphere's plasmon needs ε₁ near −3.5 and a small ε₂.", "From 0.68 eV to 2.28 eV, ε₁ is negative for one polarisation and positive for another, and that is the widest of several such stretches. But to count as hyperbolic it has to be larger in size than ε₂ in both, and no such range is 0.05 eV wide. Within that stretch it comes nearest at 1.30 eV, where ε is −7.0 + 27i at 48° from a and 6.4 + 25i at 24° from c."]}, "run_times": {"this_property": ["r²SCAN single point with independent-particle optics (4 atoms, 784 k-points, 58 bands, k·p interpolation between the k-points): 33 s on 4 vCPUs (AMD EPYC)."]}}